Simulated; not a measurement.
{"formula": "CuAl2Se3S", "space_group": "P1", "property": "Bader charges", "method": {"name": "r²SCAN, with Bader's analysis of the density", "program": "our DFT code", "known_error": "In our tests on over 100 crystals, our DFT code's and VASP's mean charges of an element differed by 0.01 e in the median, and by about 0.3 e at most, in perchlorates, where our DFT code's match a calculation with all the electrons."}, "notes": ["Sites are numbered by element in the order of the structure's list, and are given only where an element's atoms differ by 0.05 e or more.", "A Bader charge is not an oxidation state: in a salt it's usually smaller, and in an alloy it also counts how the atoms share the space.", "Our own script averages the atoms' charges, and gives any maximum of the density on a bond between two like atoms of a non-metal or metalloid to those atoms.", "Electrons between the atoms, as in an electride, count as an atom's unless the density has a maximum there.", "The remaining notes are on the crystal's structure and ground state.", "r²SCAN can give a metal moments that are too large, or that the real one lacks, and can choose the wrong order."], "values": {"mean_charges_e": {"Cu": 0.58, "Al": 2.25, "Se": -1.22, "S": -1.4}, "charges_of_unlike_sites_e": {"Se1": -1.19, "Se2": -1.25, "Se3": -1.23}, "mean_basin_volumes_Å3": {"Cu": 14.5, "Al": 6.0, "Se": 34.3, "S": 31.2}}, "structure": {"cell": {"a": 5.53, "b": 5.585, "c": 6.457, "alpha": 64.5, "beta": 65.75, "gamma": 89.42}, "sites": [["Cu", "1a", 0, 0, 0], ["Al", "1a", 0.5198, 0.491, 0.9896], ["Al", "1a", 0.7601, 0.2415, 0.482], ["Se", "1a", 0.1389, 0.618, 0.2465], ["Se", "1a", 0.3851, 0.378, 0.7296], ["Se", "1a", 0.9004, 0.8618, 0.7318], ["S", "1a", 0.6372, 0.1297, 0.2368]], "relaxed_in": "r²SCAN", "starting_structure": "a calculated one from the Open Quantum Materials Database"}, "ground_state": {"method": "r²SCAN", "program": "our DFT code", "energy_above_hull_meV_per_atom": 70, "magnetic_order": "ferromagnetic"}, "run_times": {"this_property": ["Our DFT code, r²SCAN single point with Bader charges (7 atoms, 640 k-points, spin-polarised): 87 s on 16 vCPUs (AMD EPYC)."]}}